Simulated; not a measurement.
{"formula": "MnP2O7", "space_group": "P-1", "property": "refractive index and optical absorption", "method": {"name": "r²SCAN+U by independent particles, moved to HSE06's gap, without excitons, local fields, phonons or spin–orbit coupling", "program": "dft", "known_error": "We have no test on magnets, and in our tests on 54 other crystals with direct gaps over 1.2 eV, it missed the refractive index measured below the gap by 3% on average."}, "notes": ["In a magnet one shift for all transitions is crude, and those within an ion's own shell, which colour many such crystals, are missing.", "The onsets share the error of HSE06's gap. In our tests on 44 magnetic insulators of 3d metals, HSE06 missed the measured gap, mostly an edge of absorption, by 0.7 eV on average, and was usually too wide.", "Coordinates of k are in the reciprocal axes of the conventional cell.", "The remaining notes are on the crystal's structure and ground state.", "In our tests on oxides, the gap in r²SCAN with a U missed measured ones by 0.5 eV on average, and was about as often too wide as too narrow.", "r²SCAN+U can choose the wrong magnetic order, or give one to a crystal that really has none."], "caution": "The crystal's structure or ground state is in some doubt; see the notes after the results.", "values": {"refractive_index_at_long_wavelengths": 1.88, "electronic_permittivity": 3.54, "refractive_index_at_589_nm": 1.95, "refractive_index_at_589_nm_by_polarisation": {"at 30° from b": 1.89, "at 53° from c": 1.98, "at 13° from a": 1.99}, "birefringence_at_long_wavelengths": 0.079, "birefringence_at_589_nm": 0.099, "abbe_number": 15, "onset_of_direct_absorption_at_1_per_μm_eV": 3.69, "onset_above_band_gap_eV": 0.08, "onset_of_direct_absorption_at_10_per_μm_eV": 3.81, "direct_absorption_at_589_nm_per_μm": 0, "efficiency_of_an_ideal_solar_cell_0.5_μm_thick_by_direct_absorption_percent": 0.6}, "structure": {"cell": {"a": 4.831, "b": 6.634, "c": 8.208, "alpha": 113.12, "beta": 89.53, "gamma": 90.6}, "sites": [["Mn", "2i", 0.2454, 0.2762, 0.2378], ["P", "2i", 0.2513, 0.3961, 0.6584], ["P", "2i", 0.2667, 0.0572, 0.8237], ["O", "2i", 0.0535, 0.5441, 0.3116], ["O", "2i", 0.0789, 0.8617, 0.7299], ["O", "2i", 0.3491, 0.3254, 0.4688], ["O", "2i", 0.1533, 0.2178, 0.9998], ["O", "2i", 0.2802, 0.1784, 0.6921], ["O", "2i", 0.436, 0.0086, 0.1632], ["O", "2i", 0.4386, 0.5699, 0.7889]], "relaxed_in": "r²SCAN+U (U = 1.7 eV on Mn)", "starting_structure": "a calculated one from the Materials Project"}, "ground_state": {"method": "r²SCAN+U", "program": "dft", "energy_above_hull_meV_per_atom": 9, "magnetic_order": "ferromagnetic", "kind_of_order_is_decided_in_this_method": false}, "notes_on_the_results": {"notes": ["Every transition is moved up by 1.27 eV, which makes the least direct gap 3.67 eV, as in HSE06. The band gap in HSE06 is 3.60 eV, and without phonons nothing is absorbed between the two.", "The transition across r²SCAN+U's least direct gap, at a point near k = (0.27, −0.28, 0.08), is weak: its Kane energy 2|p|²/m is 0.04 eV, as a mean over polarisations. The first transition at that point whose mean Kane energy is 1 eV or more lies 1.59 eV higher.", "The polarisations' onsets lie close together: their spread, from where one reaches 1 per μm to where all do, is 0.03 eV.", "Up to 11 eV, the mean ε₂, smoothed by 0.1 eV, has 5 peaks, of which the lowest in energy and the most prominent are 3.0 at 4.1 eV, 4.3 at 5.3 eV, 1.0 at 8.5 eV and 1.2 at 9.2 eV.", "The remaining notes are on the crystal's structure and ground state.", "The crystal's relaxation moved far from the starting structure.", "The crystal lies 9 meV per atom above another structure of this formula, one from the Materials Project in space group P-1 too but with its atoms arranged differently.", "The magnetic order is undecided, since the lowest states are too close to rank with confidence.", "The gap depends on the order: in r²SCAN+U and on the same k-points, another state, with opposed spins and no net moment, has a gap that is 0.09 eV wider."]}, "run_times": {"this_property": ["HSE06 single point with band energies (20 atoms, 45 k-points, bands at 12 k-points, spin-polarised): 98 s on 16 vCPUs (Intel Xeon).", "r²SCAN+U single point with independent-particle optics (20 atoms, 160 k-points, 80-point k-mesh for the optics, 135 bands, k·p interpolation between the k-points, spin-polarised): 61 s on 16 vCPUs (Intel Xeon).", "r²SCAN+U single point with independent-particle optics (20 atoms, 160 k-points, 1 k-point for the optics, 38 empty bands, spin-polarised): 84 s on 16 vCPUs (Intel Xeon).", "Together these used 65 vCPU-minutes."]}}